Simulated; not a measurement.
{"formula": "Cr3Ir", "space_group": "Pm-3n", "property": "sound speeds, the Debye temperature, and rough estimates of the thermal conductivity", "method": {"name": "Christoffel's equation for sound, starting from the crystal as relaxed in LAK", "program": "VASP 6.6.1", "run_in": "LAK", "by_quantity": ["Debye temperature, longitudinal speed of sound, transverse speed of sound: LAK, from the elastic constants"], "in_general": "The elastic constants, from strained cells in the ground state's own method, give the speeds and the Debye temperature. Cahill's model gives the conductivity of a glass, and Slack's formula a rough one for the crystal, with no scattering calculated and the anharmonicity guessed from Poisson's ratio. In our test on 51 measured crystals, with r²SCAN's elastic constants, Slack's was typically off by a factor of 2.6, either way. The ground state's own program gives the stresses. Our own scripts fit the elastic constants to them, and apply the published formulas."}, "values": {"longitudinal_sound_speed_of_a_polycrystal_in_km/s": 5.04, "shear_sound_speed_of_a_polycrystal_in_km/s": 2.97, "Debye_mean_of_the_sound_speeds_in_km/s": 3.28, "highest_sound_speed_in_any_direction_in_km/s": 5.34, "lowest_sound_speed_in_any_direction_in_km/s": 2.75, "acoustic_impedance_of_a_polycrystal_in_MRayl": 52.3, "Debye_temperature_from_the_elastic_constants_in_K": 406, "least_lattice_thermal_conductivity_at_300_K_by_Cahill's_model_in_W/(m_K)": 0.95, "lattice_thermal_conductivity_at_300_K_by_Slack's_formula_in_W/(m_K)": null}, "structure": {"cell": {"a": 4.812}, "sites": [["Cr", "6c", 0.25, 0, 0.5], ["Ir", "2a", 0, 0, 0]], "relaxed_in": "LAK", "starting_structure": "a measured one from the Crystallography Open Database"}, "notes_on_the_results": {"notes": ["Sound, from the elastic constants by VASP's LAK: in a polycrystal 5.04 km/s lengthwise and 2.97 in shear, from a bulk modulus of 141 GPa, a shear modulus of 91.7 GPa and a density of 10.38 g/cm³. Its acoustic impedance is 52.3 MRayl.", "The three waves' speeds in km/s are 5.34, 2.75 and 2.75 along a. Over all directions they range from 2.75 to 5.34.", "Debye temperature: 406 K, from a mean speed of 3.28 km/s, which is over the single crystal's directions and weights the slowest waves most.", "Cahill's model gives 0.95 W/(m K) at 300 K for the conductivity that its lattice would have as a glass, which is roughly the least that it could have.", "In LAK it is a metal, whose electrons carry and scatter heat, so Slack's estimate is left out."]}, "run_times": {"this_calculation": ["The learned potential PET-OMat, finite-difference Hessian to precondition DFT's relaxation, 5 runs (8 atoms): 10 to 11 s each on 4 vCPUs (AMD EPYC), summing to 51 s.", "VASP, LAK relaxation in a fixed cell for the elastic constants, 5 runs (8 atoms, 14×14×14 k-mesh, spin-polarised): from 24 min (3 steps) to 3.4 h (7 steps) on 32 vCPUs, summing to 11 h.", "Together these used 337 vCPU-hours."]}}